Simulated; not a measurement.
{"formula": "Y2FeGaC", "space_group": "P4/mmm", "property": "surface energy and work function", "of": {"face": "(0 0 1)", "terminations": ["Y2C, with FeGa at 1.88 Å beneath it as cut", "FeGa, with Y2C at 1.88 Å beneath it as cut"]}, "method": {"name": "r²SCAN on a slab", "program": "dft", "known_error": "In our r²SCAN tests on four faces of Fe and Ni, work functions were 0.25 to 1.0 eV too low, and Fe's mean surface energy matched measurement; other magnets' are untested."}, "notes": ["The slab was started in the crystal's magnetic order, and no other was tried at the face.", "The surface stress is rough: in our test on one face of a metal, it went from 0.8 to 1.9 N/m with the mesh and the thickness.", "The moments are sizes, for each element's outermost atoms, however deep those lie. Each is within a sphere whose radius is about 0.4 of its atom's shortest bond, so a change in that bond at the face changes the value by that alone.", "The cut breaks 16.1 Y–Fe (3.12 Å), 16.1 Y–Ga (3.12 Å) and 4.0 Fe–C (1.88 Å) bonds per nm², for the two new faces together.", "The slab's two sides differ, so its energy and stress are their means, and any pair of numbers is in the order of the terminations.", "The slab is bare and stoichiometric. A learned potential (PET-OMat) chose its cut and starting positions, from which r²SCAN relaxed it, with its middle held. A reconstruction may have been missed, and no other thickness was tried.", "The remaining notes are on the crystal's structure and ground state.", "r²SCAN puts the magnetic metals Cr, Fe and Co too low in energy beside many of their compounds, so one that has been made can seem unstable, most of all where that element is among its competing phases.", "r²SCAN can give a metal moments that are too large, or that the real one lacks, and can choose the wrong order."], "structure": {"cell": {"a": 4.98, "c": 3.756}, "sites": [["Y", "2e", 0, 0.5, 0.5], ["Fe", "1a", 0, 0, 0], ["Ga", "1c", 0.5, 0.5, 0], ["C", "1b", 0, 0, 0.5]], "relaxed_in": "r²SCAN", "starting_structure": "a calculated one from the Alexandria database", "slab": {"atoms": 60, "thickness_A": 11.3, "surface_cell": {"a": 9.95, "b": 11.14, "gamma": 63.5}}}, "values": {"mean_surface_energy_J_per_m2": 1.69, "work_function_eV": [2.93, 4.15], "mean_tensile_surface_stress_averaged_over_directions_N_per_m": 0.8, "outer_atoms_move_out_from_slab_middle_A": [{"Y": -0.09, "C": 0.06}, {"Fe": -0.12, "Ga": {"least": -0.15, "greatest": 0.0}}], "moment_within_spheres_of_topmost_atoms_μB": [{"Fe": 2.3}, {"Fe": 2.53}], "their_moment_within_spheres_in_the_crystal_μB": [{"Fe": 2.15}, {"Fe": 2.15}]}, "ground_state": {"method": "r²SCAN", "program": "dft", "energy_above_hull_meV_per_atom": 30, "magnetic_order": "antiferromagnetic"}, "notes_on_the_results": {"notes": ["Relaxing doubles the face's cell.", "Another cut of this face gives 1.71 J/m²."]}, "run_times": {"this_property": ["The learned potential PET-OMat, first guess at the structure, which DFT may not use (10 atoms): 6 s on 4 vCPUs (AMD EPYC).", "The learned potential PET-OMat, screening and relaxations of candidate slabs, 3 runs (at most 96 atoms): from 32 s (1 face) to 4.6 min (12 faces) on 16 vCPUs (AMD EPYC), summing to 7.2 min.", "r²SCAN relaxation in a fixed cell, 5 runs (spin-polarised, cell with vacuum): from 69 s (30 atoms, 25 k-points, 6 steps) to 11 min (60 atoms, 16 k-points, 11 steps) on 16 vCPUs, summing to 27 min.", "r²SCAN single point, 9 runs (spin-polarised): from 16 s (10 atoms, 1,134 k-points) to 6.5 min (30 atoms, 64 k-points, cell with vacuum) on 16 vCPUs, summing to 27 min.", "Together these used 16 vCPU-hours.", "These runs were for 5 cuts of its faces together."]}}